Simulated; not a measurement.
{"molecule": "NbS2", "what": "The cross section and rate for the ionisation of niobium disulfide by electrons, with its polarisability, in the gas", "formula": "NbS2", "about": "Each species is calculated as one molecule in vacuum, in its lowest form found. Molecules are chosen to fill series, and some have never been made.", "series": ["The ions of MS2, in the gas"], "method": {"structure": "The lowest form found of the neutral, a doublet, from starts that the learned potential OrbMol-v2 proposed. It was relaxed in ωB97X-D3(BJ), in PySCF.", "cross_section": "The binary-encounter-Bethe (BEB) model of Kim and Rudd (Phys. Rev. A 50, 3954), a formula with no fitted constant, on the binding and kinetic energies of Hartree–Fock orbitals from PySCF 2.15.1. Those are in def2-TZVP. The level with the largest share (66%) of the orbital that ωB97X-D3(BJ)'s ion lacks is moved to ωB97M-V's vertical ionisation energy, as is any that lies above that, and the others keep Hartree–Fock's energies, which are often too deep. The rates depend strongly on those levels, so they're rougher than the peak. It's the total over all the ions that a collision gives, but leaves out excitation followed by autoionisation. Orbitals of like energies are listed together. Atoms beyond Ne have that basis uncontracted, and SBKJC core potentials, after Huo and Kim (Chem. Phys. Lett. 319, 576). Ionisation from those cores is left out.", "on_G₀W₀'s_levels": "The same sum, on ωB97X-D3(BJ)'s orbitals in that basis, with their binding energies from PySCF's G₀W₀ (density-fitted, by analytic continuation), and with no level moved. Each estimates a band of the photoelectron spectrum, without spin–orbit coupling, though beyond about 20 eV a real band often breaks up into satellites. Levels that DFT puts deeper than 40 eV only keep DFT's energies, and are marked so. A level's make-up is Löwdin's, in the free atoms' orbitals. Each spin has levels of its own, which only roughly stand for the ion's multiplets.", "dipole_and_polarisability": "ωB97M-V without its VV10 term, in PySCF, with all electrons in x2c-TZVPPall and diffuse functions. The polarisability is the electronic part alone, from the dipole in small static fields."}, "checks_against_measurements": ["On 1 measured peak cross section of a transition metal's compound, BEB on Hartree–Fock's levels is off by 0.30 Å² (2.0%), but that is too few to judge. BEB on G₀W₀'s levels is off by 9.7%.", "The rates, and the cross sections away from the peak, aren't checked.", "On 23 measured first photoelectron bands of transition metals' compounds (mostly closed shells), G₀W₀ is off by a mean of 0.25 eV (2.6%) and at most 0.7 eV, which passes the limit of 5% that was set beforehand. Their deeper levels aren't checked.", "On 16 measured polarisabilities (of hydrides, halides, three metallocenes and OsO4), ωB97M-V is off by a mean of 0.31 Å³ (3.6%), which passes the limit of 6% that was set beforehand, as do its trends. It had no case like this one, so this counts as unchecked."], "vertical_ionisation_energy_eV": {"ωB97M-V": 7.96, "PBE0-D3(BJ)": 8.02, "r²SCAN-D4": 7.97, "B2GP-PLYP-D3(BJ)": 7.62, "CCSD(T)": 7.8}, "Hartree–Fock_orbitals_[binding_eV,kinetic_eV,electrons]": [[8.7, 18.8, 1], [9.3, 23.9, 1, "moved to the ionisation energy"], [9.6, 20.1, 2], [10.4, 25.7, 1], [10.8, 19.1, 2], [10.9, 21.5, 1], [11.3, 30.2, 1], [11.7, 21.1, 1], [11.7, 29.4, 2], [12.0, 29.2, 1], [22.7, 16.2, 1], [23.1, 14.3, 1], [24.2, 14.9, 2], [45.1, 46.7, 1], [46.4, 44.5, 2], [48.5, 44.6, 3], [75.6, 31.0, 1], [77.5, 30.6, 1]], "BEB_cross_section_Å²": {"8 eV": 0.00537, "10 eV": 0.53, "12 eV": 1.87, "15 eV": 4.54, "20 eV": 7.8, "30 eV": 11.3, "50 eV": 13.3, "70 eV": 13.2, "100 eV": 12.3, "200 eV": 9.14, "500 eV": 5.13, "1000 eV": 3.05}, "its_peak": {"eV": 58, "Å²": 13.4}, "BEB_rate_coefficient_for_Maxwellian_electrons_m³_per_s": {"kT = 2 eV": {"value": 9.3e-16, "with_the_methods'_highest_and_lowest_ionisation_energies": [9.2e-16, 1e-15]}, "kT = 3 eV": {"value": 6e-15, "with_the_methods'_highest_and_lowest_ionisation_energies": [5.9e-15, 6.2e-15]}, "kT = 5 eV": {"value": 3e-14, "with_the_methods'_highest_and_lowest_ionisation_energies": [3e-14, 3.1e-14]}, "kT = 10 eV": {"value": 1.2e-13, "with_the_methods'_highest_and_lowest_ionisation_energies": [1.2e-13, 1.3e-13]}}, "on_G₀W₀'s_levels": {"G₀W₀_levels_[binding_eV,kinetic_eV,electrons,make-up]": [[8.1, 30.5, 1, "55% Nb 4d, 22% Nb 5s"], [8.8, 19.3, 2, "96% S 3p"], [9.9, 20.6, 2, "78% S 3p, 20% Nb 4d"], [10.1, 23.0, 3, "69% S 3p, 28% Nb 4d"], [10.3, 27.7, 1, "64% S 3p, 31% Nb 4d"], [10.8, 30.5, 2, "58% S 3p, 34% Nb 4d"], [11.0, 23.3, 2, "62% S 3p, 32% Nb 4d"], [19.7, 15.7, 2, "86% S 3s"], [19.9, 14.1, 2, "82% S 3s"], [42.0, 45.0, 3, "98% Nb 4p", "DFT's"], [42.7, 44.9, 3, "98% Nb 4p", "DFT's"], [67.5, 31.0, 2, "97% Nb 4s", "DFT's"]], "BEB_cross_section_Å²": {"10 eV": 0.522, "12 eV": 2.38, "15 eV": 5.26, "20 eV": 8.67, "30 eV": 12.6, "50 eV": 14.6, "70 eV": 14.5, "100 eV": 13.4, "200 eV": 9.94, "500 eV": 5.55, "1000 eV": 3.3}, "its_peak": {"eV": 56, "Å²": 14.7}, "BEB_rate_coefficient_for_Maxwellian_electrons_m³_per_s": {"kT = 2 eV": 1.1e-15, "kT = 3 eV": 6.9e-15, "kT = 5 eV": 3.5e-14, "kT = 10 eV": 1.4e-13}, "agreement": "Its first level, at 8.13 eV, is 2% above ωB97M-V's vertical ionisation energy. Its peak is 10% above that on Hartree–Fock's levels, and its rate at kT = 3 eV is 15% above theirs."}, "in_ωB97M-V": {"dipole_moment_D": 5.57, "mean_polarisability_Å³": 14.8}, "atoms_in_ωB97X-D3(BJ)_Å": "Nb 0.000 0.000 0.000; S 1.936 0.867 -0.039; S -1.288 1.161 -1.222", "run_times": ["ωB97X-D3(BJ) relaxations of a neutral species, with its vibrations, and its single points in four functionals and with spin–orbit coupling, and its ions at that structure, its Hartree–Fock orbitals and its dipole in small fields, in PySCF (3 atoms): 413 s on 4 vCPUs (AMD EPYC).", "ωB97X-D3(BJ) single points of a neutral and its cation, with the neutral's Hartree–Fock orbitals and G0W0 levels, in PySCF (3 atoms): 46 s on 4 vCPUs (AMD EPYC)."]}